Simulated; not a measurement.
{"formula": "CuSeO3", "space_group": "C2/m", "property": "relaxed structure and formation energy", "method": {"name": "r²SCAN+rVV10", "program": "dft", "known_error": "On layered crystals in our tests, it missed measured formation enthalpies by 0.08 eV per atom and volumes by 1.9% on average. Its competing phases and elements may have used any of our builds. Put on one zero, their energies agreed within 0.13 meV per atom in nine of ten, but about one magnetic run in fifty ended in another state."}, "notes": ["A learned potential took the relaxation's first steps, and DFT finished it. No distortion of lower symmetry was looked for, except any that an order of spins or orbitals brings, so the crystal may be unstable against one.", "The hull is built from a list of measured and predicted phases of these elements, in the same method. Most of those were relaxed by a learned potential and then loosely by DFT, which in a few left the potential's cell as it was.", "In our tests the cohesive energies of 22 transition metals missed by 0.4 eV per atom on average, and a compound carries its elements' errors in proportion.", "A label such as O1 counts that element's sites, in the structure's order.", "The formation energy is relative to fcc Cu, trigonal Se and O₂ molecules.", "r²SCAN binds monovalent Cu in oxides too weakly against divalent Cu and the metal, by about 0.1 eV for each Cu atom in our test against measurement. So it makes Cu₂O unstable against CuO and Cu, though the real one is stable.", "Its gap is called direct or indirect in the zone of the magnetic cell, which is twice as large as the crystal's primitive cell and folds its bands.", "Without a U, the gap in r²SCAN+rVV10 of a compound with moments on an open d shell can be several times too narrow.", "r²SCAN+rVV10 can choose the wrong magnetic order, or give one to a crystal that really has none."], "structure": {"cell": {"a": 5.229, "b": 8.18, "c": 6.496, "beta": 105.79}, "sites": [["Cu", "4g", 0, 0.1802, 0], ["Se", "4i", 0.3281, 0, 0.6892], ["O", "4i", 0.0882, 0, 0.8312], ["O", "8j", 0.0252, 0.3376, 0.7872]], "relaxed_in": "r²SCAN+rVV10", "before_relaxation": {"source": "a calculated one from the Alexandria database", "space_group": "C2/m", "cell": {"a": 5.519, "b": 8.317, "c": 6.807, "beta": 104.38}, "sites": [["Cu", "4g", 0, 0.1831, 0], ["Se", "4i", 0.3187, 0, 0.6999], ["O", "4i", 0.0851, 0, 0.8407], ["O", "8j", 0.0035, 0.3361, 0.7868]]}}, "values": {"formation_energy_eV_per_atom": -0.796, "energy_above_hull_meV_per_atom": 36, "cohesive_energy_eV_per_atom": 3.87, "band_gap_eV": 1.07, "gap_is_direct": false, "least_direct_gap_eV": 1.08, "density_g_per_cm3": 4.73, "volume_Å3_per_atom": 13.37, "magnetic_order": "antiferromagnetic", "kind_of_order_is_decided_in_this_method": true, "net_moment_μB_per_formula_unit": 0.0, "dimensions_of_bonding": 2, "is_polar": false, "nearest_neighbours_Å": {"Se–O": 1.7, "Cu–O": 1.92}, "neighbours": {"Cu": "6 O (2 at 1.92, 2 at 1.97 and 2 at 2.50 Å) and 2 Cu at 2.85 Å [CuO₆ octahedron, uneven bonds, angles 83 to 101°]", "Se": "3 O (2 at 1.70 and 1 at 1.75 Å) [SeO₃ trigonal pyramid]", "O1": "1 Se at 1.75 Å and 2 Cu at 1.97 Å", "O2": "1 Se at 1.70 Å and 2 Cu at 1.92 and 2.50 Å"}, "lowest_mixture_of_other_formulas": [{"formula": "CuSe2O5", "space_group": "C2/c", "share_of_atoms": 0.533, "formation_energy_eV_per_atom": -0.814, "structure_is_from": "the Materials Project"}, {"formula": "Cu2O(SeO3)", "space_group": "P2_1/c", "share_of_atoms": 0.467, "formation_energy_eV_per_atom": -0.824, "structure_is_from": "the Materials Project"}], "energy_above_that_mixture_meV_per_atom": 23}, "measured": ["Measured on CuSeO3 (phase not stated): band gap 3.9 eV.", "Measured on CuSeO3 (orthorhombic, Pbca): formation enthalpy -431.5 kJ/mol (298 K).", "Measured on CuSeO3 (phase not stated): formation enthalpy -386.9 kJ/mol (single crystal, 298.15 K, solution calorimetry).", "Measured on CuSeO3 (orthorhombic, Pbca): formation enthalpy -431.5 kJ/mol, or -0.8944 eV/atom (298 K).", "Measured on CuSeO3 (Pnma): saturation moment per atom 0.16 μB (powder, SQUID magnetometry in 1 T).", "Measured on CuSeO3 (Pnma): saturation moment per atom 0.14 μB (powder, magnetometry).", "Measured on CuSeO3 (P-1): volume 13.20 Å³/atom (diffraction)."], "notes_on_the_results": {"notes": ["Through its 6 O, Cu shares edges with 3 Cu, and corners with 6 Se. Through its 3 O, Se shares corners with 6 Cu.", "The strongest bonds, judged by their lengths, form layers, and the shortest contact between those is Se–Se at 3.42 Å.", "The crystal lies 36 meV per atom above another structure of this formula, one from the Materials Project in space group Pbca. That structure has a formation energy of −0.832 eV per atom and 12.5 Å³ per atom, and is listed with 40 atoms in its primitive cell. On its own mesh of k-points, that structure's gap is 1.3 eV in r²SCAN+rVV10 (a full calculation may find another magnetic order, and a gap that differs by about 1 eV). The Materials Project or the COD lists a sample in that space group."]}, "run_times": {"relaxation_and_ground_state": ["The learned potential PET-MAD, first guess at the structure, which DFT may not use (10 atoms): 13 s on 4 vCPUs (AMD EPYC).", "r²SCAN+rVV10 single point, 2 runs (10 atoms): 13 s (144 k-points, light settings) and 14 s (63 k-points, spin-polarised) on 4 vCPUs (Intel Xeon).", "r²SCAN+rVV10 single point, 15 runs (spin-polarised): from 3 s (10 atoms, 144 k-points, light settings) to 47 s (10 atoms, 336 k-points) on 16 vCPUs, summing to 2.8 min.", "r²SCAN+rVV10 relaxation, 4 runs (spin-polarised): from 9 s (20 atoms, 147 k-points, 2 steps) to 15 s (20 atoms, 36 k-points, 7 steps) on 16 vCPUs, summing to 53 s.", "r²SCAN+rVV10 single point with band energies, 3 runs (20 atoms, 147 k-points, spin-polarised): from 17 s (bands at 35 k-points) to 30 s (bands at 93 k-points) on 16 vCPUs (Intel Xeon), summing to 64 s.", "Together these used 78 vCPU-minutes."]}}